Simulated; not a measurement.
{"material": "amorphous SiO₂/largely crystalline HfO₂ with an oxide layer of 50% La and 50% Lu", "family": "dipole layers between amorphous silica and largely crystalline hafnia", "design": {"dopant": "La", "codopant": "Lu", "share": 50}, "added_cations_1e14_per_cm2": {"La": 3.63, "Lu": 3.63}, "method": "Learned potentials made this structure. NEP89 quenched the two films, and PET-MAD relaxed them, and then, with every mass set to 25 u, melted the middle of the stack at 5000 K, held it at 3200 K for 4.5 ps, cooled it to 1400 K in 9 ps and then to 100 K, and relaxed it. r²SCAN at 500 eV (PAW, Γ point, dipole correction) then relaxed it for up to 12 steps, towards 0.12 eV/Å. Atoms tagged 0 stayed where the potentials put them, and those tagged 2 moved as one body. The undoped stacks' and crystalline oxides' values were calculated beforehand in the DFT code, with the same PAW files. A threshold shift is the vacuum step of a blank, which is the same stack with a layer of HfO₂, less this stack's.", "check_against_measurements": "This method missed its check: for six elements, differences between mean shifts were 0.32 V off, where 0.25 was allowed and predicting no change gives 0.44. That supports a large change's direction, and not its size. The other quantities are unchecked. No measured shift was compared for Lu.", "limits": "There is no silicon channel, gate metal or fixed charge, and the layer was put at the interface by hand. The potentials have no explicit long-range electrostatics. PET-MAD's energies favour large dipoles more than r²SCAN's do, so it probably exaggerates differences between layers. The slab's free faces can set its gap. The melt's height is fixed by an assumed volume for each oxide, which the added thickness mostly repeats.", "note": "This is one small glass. Its step scatters from glass to glass by 0.6 to 1.2 V, depending on the layer, so only the mean of many is a prediction. A state's shares are as the DFT code divides it among the atoms, and another division would give other shares.", "zero_of_the_shifts": "The blank only adds HfO₂ to HfO₂, which should shift nothing, yet its vacuum step lies 0.26 ± 0.05 V from that of the stack with no layer, for an unknown cause. So the zero of these shifts is unsure by about that much, and those from the blank were mostly more negative than the measured ones.", "threshold_shift_of_all_cells_V": {"mean": -0.413, "standard_error": 0.068, "cells": 128, "mean_from_the_stack_with_no_layer": -0.148}, "r2SCAN": {"vacuum_step_hafnia_less_silica_eV": -1.127, "slab_gap_eV": 3.749, "highest_filled_state_shares": {"O": 0.84, "Si": 0.0, "Hf": 0.01, "La": 0.14, "Lu": 0.02}, "lowest_empty_state_shares": {"O": 0.39, "Si": 0.0, "Hf": 0.6, "La": 0.0, "Lu": 0.0}, "threshold_shift_V": -0.492, "largest_force_left_eV_per_angstrom": 0.105, "dopants": {"La": {"effective_coordination_number": 4.45, "oxygen_bond_angstrom": 2.39, "share_of_its_oxygens_on_Si": 0.31, "share_of_its_oxygens_on_Hf": 0.56}, "Lu": {"effective_coordination_number": 4.79, "oxygen_bond_angstrom": 2.187, "share_of_its_oxygens_on_Si": 0.46, "share_of_its_oxygens_on_Hf": 0.31}}, "Si_O_Si_bridges": 43, "oxygens_on_one_Si": 10, "O_O_bonds": 0}, "structure_from_the_learned_potentials": {"cell_angstrom": [10.5, 10.5, 29.0], "elements": "O O O O O O Si Si O Si Si O Si Si O O O Si O O O O O Si O Si O O O O O O Si O O Si Si Si O Si O O O O Si O O O Si O O Si Si Si O Si O O O Si O Si O O O Si O O O Si O O O Hf O Hf O O Hf O O O O O Hf Hf O O O O O O Hf O Hf O O O O Hf O O O O O O Hf Hf Hf Hf O O Hf O O O Hf Hf O O O Hf O O O Hf Hf Hf O Hf O O O Hf Hf O O Hf O O O O O Hf O O La O O La O Lu Lu O Lu Lu O O La O O O La O", "tags": "01001011010111000000111110000110010111011001010100001110001000111111111121122112221212221211211211112221111212112222212221212222212112111211211111111111111111111111", "positions_angstrom": [[6.141, 8.973, 7.344], [10.422, 6.028, 11.538], [9.391, 1.949, 9.104], [10.166, 5.298, 6.298], [0.719, 7.779, 9.95], [6.963, 2.756, 8.456], [8.354, 3.216, 9.254], [1.978, 9.353, 12.568], [1.742, 6.793, 5.526], [4.397, 8.599, 10.487], [8.683, 5.002, 6.904], [8.76, 0.304, 11.118], [9.099, 3.402, 12.295], [2.088, 9.639, 15.664], [5.403, 3.307, 6.499], [3.148, 7.397, 7.703], [1.824, 9.548, 8.027], [3.17, 6.574, 6.298], [3.683, 3.306, 8.476], [4.172, 9.455, 9.093], [5.919, 8.734, 11.119], [8.96, 1.943, 13.036], [8.638, 7.877, 11.242], [3.224, 3.612, 10.038], [4.209, 7.034, 10.146], [0.199, 6.823, 6.048], [8.494, 9.266, 6.62], [4.538, 7.1, 5.57], [6.724, 8.22, 5.049], [3.051, 2.364, 11.069], [4.239, 1.11, 13.072], [7.877, 6.436, 6.682], [0.592, 8.653, 8.614], [1.784, 4.404, 10.068], [10.077, 9.801, 9.097], [9.027, 0.414, 9.549], [10.258, 7.602, 11.254], [5.601, 1.995, 13.457], [7.638, 0.006, 8.858], [7.032, 7.548, 11.586], [6.094, 1.223, 14.802], [3.407, 5.007, 6.55], [8.854, 4.558, 8.477], [2.317, 5.426, 12.366], [5.357, 8.448, 5.987], [6.797, 7.317, 13.162], [4.016, 9.436, 6.329], [7.703, 9.967, 13.381], [8.147, 7.855, 5.838], [7.968, 3.675, 6.218], [6.979, 1.038, 6.511], [7.304, 10.127, 7.332], [2.795, 1.713, 12.561], [5.204, 5.775, 9.958], [5.421, 3.593, 13.6], [4.506, 4.257, 7.465], [0.11, 7.644, 7.45], [5.345, 5.358, 8.379], [6.584, 1.551, 12.215], [3.329, 9.028, 7.777], [9.567, 7.525, 5.07], [6.842, 2.643, 6.846], [8.298, 3.504, 10.858], [1.704, 5.268, 15.12], [3.255, 8.949, 11.619], [7.986, 0.75, 12.462], [4.468, 4.502, 10.657], [2.384, 9.025, 14.11], [6.602, 6.223, 10.674], [1.11, 4.896, 11.492], [1.774, 0.453, 12.388], [3.516, 3.839, 16.547], [10.484, 3.545, 23.95], [3.544, 9.176, 18.569], [0.039, 7.75, 19.954], [10.482, 10.235, 22.424], [5.232, 9.117, 22.137], [6.965, 5.271, 20.183], [5.267, 6.653, 19.803], [5.232, 6.395, 21.938], [5.233, 3.865, 22.128], [6.98, 3.546, 23.947], [2.389, 2.784, 13.699], [8.732, 9.12, 22.131], [5.144, 1.235, 19.837], [6.982, 4.984, 22.418], [10.485, 6.351, 23.889], [10.48, 1.102, 23.901], [3.44, 9.006, 16.386], [1.731, 9.115, 22.132], [1.752, 5.178, 18.32], [3.5, 5.202, 20.266], [1.731, 7.643, 23.521], [3.508, 10.441, 20.275], [3.562, 3.859, 18.575], [8.733, 3.87, 22.135], [8.828, 8.045, 18.087], [5.208, 7.956, 18.15], [5.084, 5.364, 18.207], [6.988, 9.162, 18.252], [5.24, 1.144, 21.94], [8.732, 6.398, 21.935], [3.479, 8.791, 23.951], [3.433, 2.417, 20.024], [3.537, 7.752, 20.079], [1.876, 7.835, 18.245], [6.962, 4.28, 18.208], [1.732, 2.396, 23.526], [8.768, 6.678, 19.754], [5.232, 7.644, 23.524], [1.736, 2.662, 18.169], [8.838, 5.295, 18.288], [10.484, 4.982, 22.418], [3.483, 6.349, 23.893], [1.737, 6.392, 21.935], [10.48, 8.793, 23.948], [3.482, 10.23, 22.423], [0.119, 9.087, 18.401], [6.982, 6.352, 23.892], [6.983, 8.794, 23.95], [8.733, 1.15, 21.94], [1.715, 1.321, 19.775], [1.734, 3.863, 22.131], [0.003, 5.226, 20.267], [3.484, 3.543, 23.948], [3.483, 4.981, 22.418], [8.731, 7.648, 23.52], [5.234, 2.398, 23.522], [3.485, 1.101, 23.893], [8.842, 1.203, 19.808], [1.728, 1.143, 21.943], [8.336, 2.746, 18.576], [7.027, 7.838, 19.89], [6.982, 10.236, 22.425], [10.459, 3.954, 18.542], [8.703, 6.483, 15.225], [2.158, 0.713, 15.632], [8.733, 2.397, 23.527], [7.0, 0.266, 20.222], [8.738, 0.046, 18.175], [6.987, 1.103, 23.9], [10.468, 10.424, 20.198], [5.238, 10.478, 18.289], [1.775, 6.55, 19.85], [5.546, 2.852, 18.711], [1.789, 10.394, 18.363], [3.194, 6.429, 16.492], [6.98, 9.242, 16.202], [7.109, 4.159, 16.261], [8.108, 1.7, 16.159], [8.573, 4.43, 13.431], [3.495, 4.678, 13.852], [10.082, 5.024, 14.944], [0.719, 8.932, 16.248], [6.828, 5.43, 14.504], [1.811, 2.718, 15.926], [9.53, 0.43, 15.416], [4.747, 6.177, 14.833], [9.12, 8.801, 14.965], [0.522, 8.58, 12.355], [0.208, 3.643, 12.09], [10.487, 2.474, 19.953], [5.542, 9.398, 14.485], [10.265, 3.528, 16.465]]}, "structure_after_r2SCAN": {"cell_angstrom": [10.5, 10.5, 29.0], "elements": "O O O O O O Si Si O Si Si O Si Si O O O Si O O O O O Si O Si O O O O O O Si O O Si Si Si O Si O O O O Si O O O Si O O Si Si Si O Si O O O Si O Si O O O Si O O O Si O O O Hf O Hf O O Hf O O O O O Hf Hf O O O O O O Hf O Hf O O O O Hf O O O O O O Hf Hf Hf Hf O O Hf O O O Hf Hf O O O Hf O O O Hf Hf Hf O Hf O O O Hf Hf O O Hf O O O O O Hf O O La O O La O Lu Lu O Lu Lu O O La O O O La O", "tags": "01001011010111000000111110000110010111011001010100001110001000111111111121122112221212221211211211112221111212112222212221212222212112111211211111111111111111111111", "positions_angstrom": [[6.141, 8.973, 7.344], [10.363, 5.969, 11.408], [9.391, 1.949, 9.104], [10.166, 5.298, 6.298], [0.754, 7.766, 9.928], [6.963, 2.756, 8.456], [8.352, 3.209, 9.243], [1.997, 9.29, 12.5], [1.742, 6.793, 5.526], [4.419, 8.573, 10.458], [8.683, 5.002, 6.904], [8.878, 0.3, 11.109], [9.118, 3.38, 12.229], [2.325, 9.542, 15.548], [5.403, 3.307, 6.499], [3.148, 7.397, 7.703], [1.824, 9.548, 8.027], [3.17, 6.574, 6.298], [3.683, 3.306, 8.476], [4.172, 9.455, 9.093], [5.94, 8.693, 11.096], [8.907, 1.962, 13.03], [8.651, 7.869, 11.127], [3.202, 3.592, 10.011], [4.221, 7.014, 10.109], [0.199, 6.823, 6.048], [8.494, 9.266, 6.62], [4.538, 7.1, 5.57], [6.724, 8.22, 5.049], [3.034, 2.297, 10.967], [4.276, 1.04, 12.936], [7.877, 6.436, 6.682], [0.592, 8.653, 8.614], [1.768, 4.378, 9.969], [10.077, 9.801, 9.097], [9.039, 0.416, 9.536], [10.258, 7.557, 11.193], [5.652, 1.895, 13.319], [7.638, 0.006, 8.858], [7.07, 7.518, 11.527], [6.184, 1.154, 14.663], [3.407, 5.007, 6.55], [8.854, 4.558, 8.477], [2.246, 5.43, 12.255], [5.357, 8.448, 5.987], [6.922, 7.29, 13.107], [4.016, 9.436, 6.329], [7.842, 9.918, 13.337], [8.147, 7.855, 5.838], [7.968, 3.675, 6.218], [6.979, 1.038, 6.511], [7.304, 10.127, 7.332], [2.828, 1.629, 12.454], [5.199, 5.747, 9.96], [5.511, 3.498, 13.428], [4.506, 4.257, 7.465], [0.11, 7.644, 7.45], [5.345, 5.358, 8.379], [6.612, 1.402, 12.074], [3.329, 9.028, 7.777], [9.567, 7.525, 5.07], [6.842, 2.643, 6.846], [8.255, 3.487, 10.839], [1.865, 5.169, 14.983], [3.244, 8.9, 11.534], [8.039, 0.704, 12.414], [4.433, 4.491, 10.673], [2.466, 8.915, 14.0], [6.605, 6.178, 10.66], [1.067, 4.857, 11.38], [1.777, 0.387, 12.325], [3.788, 3.727, 16.349], [10.843, 3.373, 23.737], [3.883, 9.014, 18.388], [0.371, 7.58, 19.78], [10.842, 10.064, 22.212], [5.592, 8.945, 21.924], [7.319, 5.099, 19.974], [5.608, 6.49, 19.592], [5.591, 6.223, 21.725], [5.592, 3.694, 21.915], [7.34, 3.374, 23.734], [2.453, 2.751, 13.549], [9.092, 8.949, 21.919], [5.488, 1.081, 19.623], [7.342, 4.812, 22.205], [10.844, 6.18, 23.677], [10.84, 0.93, 23.688], [3.7, 8.874, 16.2], [2.091, 8.944, 21.92], [2.068, 5.019, 18.137], [3.853, 5.031, 20.052], [2.091, 7.471, 23.308], [3.867, 10.279, 20.076], [3.917, 3.698, 18.364], [9.093, 3.699, 21.923], [9.145, 7.895, 17.932], [5.56, 7.816, 17.958], [5.432, 5.21, 17.994], [7.332, 9.032, 18.118], [5.6, 0.973, 21.728], [9.092, 6.226, 21.722], [3.839, 8.62, 23.739], [3.785, 2.248, 19.805], [3.882, 7.582, 19.885], [2.205, 7.689, 18.077], [7.304, 4.13, 18.01], [2.092, 2.225, 23.313], [9.104, 6.517, 19.554], [5.591, 7.473, 23.311], [2.056, 2.511, 17.999], [9.188, 5.146, 18.074], [10.844, 4.81, 22.205], [3.842, 6.177, 23.681], [2.096, 6.221, 21.723], [10.84, 8.621, 23.736], [3.842, 10.058, 22.21], [0.427, 8.948, 18.248], [7.341, 6.18, 23.68], [7.342, 8.622, 23.737], [9.093, 0.978, 21.728], [2.064, 1.161, 19.572], [2.094, 3.692, 21.919], [0.338, 5.057, 20.072], [3.843, 3.371, 23.736], [3.843, 4.81, 22.206], [9.091, 7.476, 23.307], [5.593, 2.226, 23.31], [3.844, 0.929, 23.68], [9.19, 1.046, 19.602], [2.088, 0.971, 21.73], [8.651, 2.594, 18.407], [7.358, 7.668, 19.722], [7.342, 10.064, 22.212], [10.785, 3.777, 18.379], [8.855, 6.44, 15.116], [2.475, 0.608, 15.487], [9.092, 2.226, 23.314], [7.35, 0.072, 19.989], [9.127, -0.108, 17.978], [7.346, 0.931, 23.688], [10.819, 10.263, 20.009], [5.556, 10.339, 18.081], [2.105, 6.389, 19.651], [5.888, 2.697, 18.498], [2.136, 10.236, 18.18], [3.39, 6.274, 16.327], [7.306, 9.207, 16.077], [7.445, 4.021, 16.06], [8.346, 1.529, 15.932], [8.695, 4.458, 13.34], [3.6, 4.644, 13.589], [10.217, 4.936, 14.915], [0.966, 8.845, 16.154], [6.976, 5.372, 14.397], [2.063, 2.61, 15.763], [9.847, 0.364, 15.175], [4.877, 6.084, 14.613], [9.39, 8.708, 14.79], [0.528, 8.502, 12.329], [0.215, 3.56, 11.942], [10.825, 2.302, 19.779], [5.728, 9.296, 14.452], [10.533, 3.352, 16.326]]}, "run_times": ["melt and quench of 2 cells with the learned potential PET-MAD, 64 runs (164 atoms): 2,017 to 5,329 s each on 4 vCPUs (AMD EPYC, Intel Xeon).", "r²SCAN relaxation, 128 runs (164 atoms): 129 to 757 s each on 16 vCPUs (AMD EPYC, Intel Xeon).", "HSE06 single point, 4 runs (164 atoms): 446 to 732 s each on 16 vCPUs (AMD EPYC, Intel Xeon)."]}